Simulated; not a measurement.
{"formula": "KCN", "space_group": "R3m", "property": "band gap under pressure", "method": {"name": "r²SCAN, from cells of slightly less and more volume with the shape and atoms relaxed, at 0 K", "program": "dft", "known_error": "In our tests of r²SCAN on nine mostly stiff crystals without moments, the gap's dE/d ln V was on average 1.0 eV from the measured one and its dE/dP 7 meV per GPa, though a soft crystal's error per GPa can be many times that."}, "notes": ["The remaining notes are on the crystal's structure and ground state.", "The gap in r²SCAN is typically 20 to 30% too narrow, by our tests."], "caution": "Some of these results are doubtful; see the notes after them.", "structure": {"cell": {"a": 5.321, "c": 7.08}, "sites": [["K", "3a", 0, 0, 0], ["C", "3a", 0, 0, 0.4315], ["N", "3a", 0, 0, 0.5967]], "relaxed_in": "r²SCAN", "starting_structure": "a calculated one from the Materials Project"}, "values": {"gap_slope_with_pressure_meV_per_GPa": -111, "gap_slope_with_log_volume_eV": 2.15, "least_direct_gap_slope_with_log_volume_eV": -0.12, "hydrostatic_bulk_modulus_GPa": 19.4}, "measured": ["Measured on KCN (cubic, Fm-3m): bulk modulus 14.3 GPa (single crystal, 298 K, derived from single-crystal elastic constants).", "Measured on KCN (NaCl type, Fm-3m): bulk modulus 14.3 GPa."], "ground_state": {"method": "r²SCAN", "program": "dft", "energy_above_hull_meV_per_atom": 150, "band_gap_eV": 5.5, "magnetic_order": "none"}, "notes_on_the_results": {"notes": ["With 2% less and more volume (steps of 0.02 in ln V), and the shape and atoms relaxed, the pressure changes by +0.41 and −0.37 GPa, which is a bulk modulus of 19.4 GPa. Each 1% of volume changes a by 0.43% and c by 0.13%.", "The r²SCAN gap changes by −44 meV when squeezed and by +42 meV when stretched, so dE/d ln V is 2.15 eV and dE/dP is −111.0 meV per GPa.", "The least direct gap changes by +3 meV when squeezed and by −2 meV when stretched, so its dE/d ln V is −0.12 eV and its dE/dP is 6.4 meV per GPa.", "A slope of under 1 eV in the volume is within the method's error, so even its sign is unsure.", "The remaining notes are on the crystal's structure and ground state.", "The crystal's relaxation began in space group Cm with 3 atoms in the primitive cell, and ended within 0.03 Å of the higher symmetry of space group R3m.", "Another structure of this formula, one from the Materials Project in space group Cc, lies 27 meV per atom below the crystal."]}, "run_times": {"this_property": ["r²SCAN relaxation in a fixed cell, 9 runs (3 atoms, 700 k-points): from 18 s (1 step) to 34 s (5 steps) on 4 vCPUs (Intel Xeon), summing to 4.0 min.", "r²SCAN single point with band energies, 3 runs (3 atoms, 144 k-points, bands at 114 k-points): 10 to 11 s each on 4 vCPUs (Intel Xeon), summing to 31 s.", "Together these used 18 vCPU-minutes."]}}